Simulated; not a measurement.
{"formula": "Sr2AuSi2", "space_group": "C2/m", "property": "Bader charges", "method": {"name": "r²SCAN, with Bader's analysis of the density", "program": "our DFT code", "known_error": "In our tests on over 100 crystals, our DFT code's and VASP's mean charges of an element differed by 0.01 e in the median, and by about 0.3 e at most, in perchlorates, where our DFT code's match a calculation with all the electrons."}, "notes": ["Sites are numbered by element in the order of the structure's list, and are given only where an element's atoms differ by 0.05 e or more.", "A Bader charge is not an oxidation state: in a salt it's usually smaller, and in an alloy it also counts how the atoms share the space.", "Our own script averages the atoms' charges, and gives any maximum of the density on a bond between two like atoms of a non-metal or metalloid to those atoms.", "Electrons between the atoms, as in an electride, count as an atom's unless the density has a maximum there.", "The values leave out spin–orbit coupling."], "values": {"mean_charges_e": {"Sr": 1.38, "Au": -1.23, "Si": -0.76}, "charges_of_unlike_sites_e": {"Sr1": 1.33, "Sr2": 1.43, "Si1": -0.4, "Si2": -1.12}, "mean_basin_volumes_Å3": {"Sr": 20.1, "Au": 30.7, "Si": 28.9}}, "structure": {"cell": {"a": 11.566, "b": 4.448, "c": 11.155, "beta": 116.22}, "sites": [["Sr", "4i", 0.1043, 0, 0.4013], ["Sr", "4i", 0.2828, 0, 0.8475], ["Au", "4i", 0.444, 0, 0.1828], ["Si", "4i", 0.0336, 0, 0.9157], ["Si", "4i", 0.401, 0, 0.3957]], "relaxed_in": "r²SCAN", "starting_structure": "a calculated one from the Alexandria database"}, "ground_state": {"method": "r²SCAN", "program": "our DFT code", "energy_above_hull_meV_per_atom": 49, "magnetic_order": "none"}, "run_times": {"this_property": ["Our DFT code, r²SCAN single point with Bader charges (10 atoms, 400 k-points): 8 s on 16 vCPUs (AMD EPYC)."]}}